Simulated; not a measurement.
{"film": "amorphous TiSi₂O₆", "guest": "Co", "method": "Plane-wave PAW DFT in our DFT code, at Γ, in fixed periodic cells with one added atom of the guest. Many starts were proposed by a learned potential, and r²SCAN found every structure here, with a cutoff of 330 eV, coarse grids and a held total spin. Energies are single points at those structures, with a free spin and the program's search for lower electronic states, in r²SCAN, r²SCAN+rVV10 and PBEsol at 570 eV, and in HSE06 and DD-PBE0 at 510 eV. (The cutoffs are smooth, and the program's warnings quote their upper ends, 10% higher.) Another method may prefer another site, spin or path than r²SCAN's. DD-PBE0 is PBE0 with 1/ε∞ of exact exchange, here 0.37. A full shell with a wide gap was tested for a magnetic state only in r²SCAN. There is no spin–orbit coupling, and no thermal or zero-point term. A cell's highest filled and lowest empty Kohn–Sham levels are given where they lie at the guest, shifted for its images, which can put them outside the gap.", "cells": "The film is modelled by 5 periodic cells, with no surface, which were chosen from 8 for a low energy and a wide gap. They were quenched from the melt, with springs to keep hot anions from pairing: 3 by the learned potential NEP89, under 1 GPa, at a median of about 10 K/ps and 2 by the learned potential PET-MAD-S 1.6 at a median of about 300 K/ps. The learned potential PET-MAD-S 1.6 then annealed each briefly and kept whichever of 210 or more local disturbances lowered it, and r²SCAN+rVV10 relaxed it to zero stress. This record uses 2 of them.", "check_against_measurements": "We found no measured energy of solution or charge level to check these against. Ten ions' bonds in silica, two silicate glasses and As₂Se₃ were a mean of 3.7% from those in X-ray absorption, and mostly too long, which missed our mark of 3%. The measured ions have compensating charges nearby, which these lack, and six are in a glass of another composition.", "known_errors": "Cells scatter by a median 0.14 eV, and in 10 trials another seed's first search moved the stablest energy by a mean of 0.15 eV (each about 6% of a typical one), and at worst by 0.65 eV. In cells four times as large, 9 energies at charge +1 moved by a mean of 0.02 eV (about 1%), 16 at +2 by 0.10 eV (2%), and 10 at higher charges by 0.25 eV (5%), and at worst by 0.53 eV. About a tenth of charged sites have a potential that is centred away from the guest, and can be further off. VASP's r²SCAN, at the same structures, differed from 21 energies of solution by a mean of 0.04 eV (1.5%). A search twice as hard found a site over 0.1 eV lower for 16 of 81 charges, and ended that much higher for 3. Real films have rarer and deeper sites, and other defects, than a few small cells do, and their density may differ.", "film_alone": {"atoms_in_a_cell": {"O": 72, "Si": 24, "Ti": 12}, "density_g_per_cm3": 2.47, "r²SCAN_permittivity_at_Γ_as_a_median_of_three_cells": {"static": 5.7, "optical": 2.7}, "gap_at_Γ_eV": {"r²SCAN": 3.78, "r²SCAN+rVV10": 3.78, "PBEsol": 3.38, "HSE06": 5.08, "DD-PBE0": 7.1}}, "definitions": "An energy of solution is that of moving one atom from its own crystal (ferromagnetic hcp Co, relaxed in each semilocal method on a dense mesh), or from the vacuum, to the lowest site found in a cell. Any electrons go to or from the middle of that method's gap. A real contact sets another Fermi level, and each eV higher adds the charge × 1 eV, so a negative energy needn't mean that the metal dissolves. A charge is the whole cell's, and needn't be the guest's oxidation state. Its images are corrected by Kumagai and Oba's scheme. Charges from −1 to +3 were tried. A learned potential relaxed over 100 starts in a cell, in its voids and its bonds, and at each charge r²SCAN relaxed the lowest few and some others. In cell 1 r²SCAN also started from low sites found there for Mo, Ni and Ir. In cell 2 r²SCAN also started from low sites found there for Ir, Al and Cu. The guest replaces no atom, so a slow reaction with the film could end lower. A charge has values only if r²SCAN leaves no loose electron, hole or spin in the film in at least half of the cells, though the film's own bonds may take up or give a pair of electrons. A level under 0 or over the gap lies in a band. Two of the film's atoms count as bonded up to 0.33 Å over their covalent radii's sum, unless both are Si, Ge, B or P and they share two or more N, O or C neighbours. A bond is listed as broken or made only if their distance also changes by over 0.5 Å, and a metal's contacts with metals, Si or Ge aren't listed.", "references'_moments_μB": {"the_free_atom": 3.0, "an_atom_of_its_crystal": {"r²SCAN": 1.8, "r²SCAN+rVV10": 1.7, "PBEsol": 1.6}}, "methods_agree_on": {"the_stablest_charge": true, "the_sign_from_its_crystal": true, "the_sign_from_the_free_atom": true}, "doubts": ["Some of these results are doubtful; see the notes after them."], "notes_on_the_results": {"doubts": ["At charge −1 in cell 1, the state in DD-PBE0 has opposite spins on different atoms, but the structure was found without spin.", "At charge −1 in cell 2, in r²SCAN, r²SCAN+rVV10, PBEsol and HSE06, an electron lies in the film, away from the guest.", "At charge −1 in cell 2, in DD-PBE0, much of the spin lies in the film, away from the guest.", "At charge −1 in cell 2, the state in r²SCAN, r²SCAN+rVV10, PBEsol, HSE06 and DD-PBE0 has a moment of about 0 μB, but the structure was found with 2.", "At charge −1 in cell 2, the program questions the state or energy in r²SCAN, r²SCAN+rVV10 and PBEsol (unconfirmed_state).", "At charge −1, the cells' sites rank quite differently in PBEsol, HSE06 and DD-PBE0 than in r²SCAN, so the mean there is probably too high, and its levels unsure.", "At charge 0 in cell 2, in r²SCAN, r²SCAN+rVV10, PBEsol and HSE06, an electron lies in the film, away from the guest.", "At charge 0 in cell 2, in DD-PBE0, much of the spin lies in the film, away from the guest.", "At charge 0, the cells' sites rank quite differently in PBEsol, HSE06 and DD-PBE0 than in r²SCAN, so the mean there is probably too high, and its levels unsure.", "At charge +1 in cell 1, the charge may only just stay at the guest, as it didn't in the search's first look, which can have been at another site.", "At charge +1 in cell 1, the film ends 0.06 eV lower in r²SCAN once the guest is taken out again, and that gain isn't counted.", "At charge +2 in cell 1, the film ends 0.06 eV lower in r²SCAN once the guest is taken out again, and that gain isn't counted."]}, "run_times": ["the guest's starting places, by geometry alone, 2 runs: 10 to 11 s each on 4 vCPUs (Intel Xeon).", "relaxations with a learned potential, and not DFT, 20 runs (109 atoms): 5 to 31 s each on one shared H100.", "relaxations at each charge, in r²SCAN at the searches' cutoff, in our DFT code, 2 runs (109 atoms): 266 to 322 s each on one H100.", "relaxations at each charge, in r²SCAN at the searches' cutoff, in our DFT code, 10 runs (109 atoms): 796 to 2,934 s each on 4 vCPUs (AMD EPYC 9755).", "relaxations of the film with the guest taken out, in r²SCAN at the searches' cutoff, in our DFT code, 3 runs (108 atoms): 161 to 503 s each on 4 vCPUs (AMD EPYC 9755).", "single points in r²SCAN, with the search for lower states, in our DFT code, 3 runs (108 atoms): 77 to 474 s each on 8 vCPUs (AMD EPYC 9755).", "single points in r²SCAN, then r²SCAN+rVV10, then PBEsol, with the search for lower states, in our DFT code, 12 runs (108 to 109 atoms): 96 to 1,682 s each on 8 vCPUs (AMD EPYC, AMD EPYC 9755, Intel Xeon 6975P-C).", "single points in HSE06, then DD-PBE0, with the search for lower states, in our DFT code, 2 runs (108 atoms): 19 to 23 s each on one H200.", "single points in HSE06, then DD-PBE0, with the search for lower states, in our DFT code, 10 runs (109 atoms): 34 to 106 s each on one H100.", "the free atom in r²SCAN, in our DFT code (1 atoms): 367 s on 8 vCPUs (AMD EPYC).", "the free atom in r²SCAN+rVV10, in our DFT code (1 atoms): 169 s on 8 vCPUs (AMD EPYC).", "the free atom in PBEsol, in our DFT code (1 atoms): 37 s on 8 vCPUs (AMD EPYC).", "the free atom in HSE06, in our DFT code (1 atoms): 197 s on 8 vCPUs (AMD EPYC).", "the free atom in DD-PBE0, in our DFT code (1 atoms): 336 s on 8 vCPUs (Intel Xeon).", "the guest's own crystal, relaxed in r²SCAN, in our DFT code (2 atoms): 24 s on 8 vCPUs (AMD EPYC).", "the guest's own crystal, relaxed in r²SCAN+rVV10, in our DFT code (2 atoms): 17 s on 8 vCPUs (AMD EPYC).", "the guest's own crystal, relaxed in PBEsol, in our DFT code (2 atoms): 10 s on 8 vCPUs (AMD EPYC)."]}